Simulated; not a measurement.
{"formula": "SrLaAsTe", "space_group": "R3m", "property": "orbital make-up of the electronic states", "method": {"name": "r²SCAN+rVV10, with Löwdin's projections of the states", "program": "our DFT code", "known_error": "In our tests on 61 crystals, our DFT code and VASP agreed within 0.05 eV on a centre and 1 point on a share nine times in ten, but another choice of orbitals often changes a share by 10 to 60% of itself, and typically moves a centre by 0.1 eV, or by 0.3 for an early metal's d and 0.7 for a metal's p."}, "notes": ["Our DFT code projects the states on free atoms' orbitals, made orthogonal by Löwdin's method, and our own script averages over energy, so counts and shares are approximate.", "A shell's centre is the mean energy of the middle 80% of its filled states, over all its element's atoms, and its marks are the means around their 10% and 90% points. Its count includes its share of the bonds, so a formally empty shell has one too.", "Energies are from the valence-band top, and states are counted down to −12 eV, or −17 for La 5d, As 4s, As 4p, Te 5s and Te 5p. A shell may have gaps between its marks, so its centre is a mean and needn't be a level. Weight in a distant band can pull a mark far out, and the centre too.", "The shares of the highest filled and the lowest empty state are means over any states that are degenerate with them. Those within 0.3 eV can differ, since a flatter band nearby can outweigh that state.", "The rest of the states lies in shells that aren't named, such as most elements' outer s, or in no orbital, as between the atoms. Most metals' empty p shells aren't projected on, so their neighbours' counts and shares take in part of that weight.", "The empty d shell of Sr is projected on for the shares, and not for the counts.", "The d shells of Sr and La are wide enough to take in part of the neighbours' states, so their weight in the filled states can be too high.", "The f shell of La is empty in the free atom, so its count is mixed in from other states, and its weight in the filled states depends much on the projection.", "r²SCAN puts the empty f levels of La too low, so their share of the lowest empty states can be too high.", "These states are calculated without spin–orbit coupling, which would split Te 5p.", "The remaining notes are on the crystal's structure and ground state.", "Without spin–orbit coupling, a narrow gap in r²SCAN+rVV10 of a compound of Sb, Te, Hg or Tl can be too wide as well as too narrow.", "With spin–orbit coupling a gap in r²SCAN+rVV10 is usually too narrow, so it needn't be nearer the real one than the gap without."], "values": {"filled_shells": {"La 5d": {"electrons_per_atom": 1.9, "centre_eV": null, "lower_mark_eV": null, "upper_mark_eV": -0.6}, "La 4f": {"electrons_per_atom": 0.2, "centre_eV": -0.85, "lower_mark_eV": -3.5, "upper_mark_eV": -0.3}, "As 4s": {"electrons_per_atom": 1.6, "centre_eV": -8.99, "lower_mark_eV": -9.1, "upper_mark_eV": -8.9}, "As 4p": {"electrons_per_atom": 4.4, "centre_eV": -0.91, "lower_mark_eV": -2.0, "upper_mark_eV": -0.5}, "Te 5s": {"electrons_per_atom": 1.7, "centre_eV": -10.31, "lower_mark_eV": -10.5, "upper_mark_eV": -10.1}, "Te 5p": {"electrons_per_atom": 5.0, "centre_eV": -1.96, "lower_mark_eV": -2.8, "upper_mark_eV": -0.8}}, "shares_within_0.3_eV_of_the_valence_band_top_percent": {"As 4p": 47, "Te 5p": 31, "La 5d": 8, "La 4f": 7, "Sr 4d": 5, "the rest": 2}, "shares_within_0.3_eV_of_the_conduction_band_bottom_percent": {"La 5d": 50, "Sr 4d": 36, "As 4p": 5, "La 4f": 3, "Te 5p": 2, "the rest": 3}, "shares_of_the_highest_filled_state_percent": {"As 4p": 46, "Te 5p": 39, "La 4f": 9, "La 5d": 4, "the rest": 1}, "shares_of_the_lowest_empty_state_percent": {"La 5d": 50, "Sr 4d": 40, "As 4p": 5, "La 4f": 2, "the rest": 3}}, "structure": {"cell": {"a": 4.511, "c": 22.513}, "sites": [["Sr", "3a", 0, 0, 0], ["La", "3a", 0, 0, 0.4833], ["As", "3a", 0, 0, 0.7485], ["Te", "3a", 0, 0, 0.241]], "relaxed_in": "r²SCAN+rVV10", "starting_structure": "a calculated one from the Alexandria database"}, "ground_state": {"method": "r²SCAN+rVV10", "program": "our DFT code", "energy_above_hull_meV_per_atom": 73, "magnetic_order": "none"}, "notes_on_the_results": {"notes": ["Part of La 5d lies far down, among the s bands, which pull its lower mark down to −8.3 eV, and can pull its centre too, which comes out at −2.06 eV, so neither is given as a value."]}, "run_times": {"this_property": ["Our DFT code, r²SCAN+rVV10 single point with density of states, 2 runs (4 atoms, 7×7×7 k-mesh, 15×15×15 k-mesh for the density of states): 24 to 26 s each on 16 vCPUs (AMD EPYC).", "Of these, the runs added for the analysis of the shells (methods run: r²SCAN+rVV10) used 6.4 vCPU-minutes.", "Of these, the runs added for the analysis of the band edges (methods run: r²SCAN+rVV10) used 6.9 vCPU-minutes.", "A calculation may also rest on runs that weren't added for it."]}}